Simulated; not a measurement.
{"formula": "Na3CaB5O10", "space_group": "P-1", "property": "band gap", "method": {"name": "HSE06, without phonons or spin–orbit coupling, but for the values that name the coupling", "program": "dft"}, "notes": ["Coordinates of k are in the reciprocal axes of the conventional cell."], "values": {"band_gap_eV": 6.24, "gap_type": "indirect", "valence_top_at": "zone-boundary point k = (0.5, 0, −0.5)", "conduction_bottom_at": "Γ", "least_direct_gap_eV": 6.35, "least_direct_gap_at": "Γ", "band_gap_with_spin_orbit_eV": 6.24}, "structure": {"cell": {"a": 7.297, "b": 7.541, "c": 9.712, "alpha": 69.72, "beta": 80.8, "gamma": 61.25}, "sites": [["Na", "2i", 0.0283, 0.2349, 0.2498], ["Na", "2i", 0.2887, 0.7216, 0.4496], ["Na", "2i", 0.4518, 0.7069, 0.8261], ["Ca", "2i", 0.0384, 0.749, 0.1165], ["B", "2i", 0.2165, 0.0579, 0.6003], ["B", "2i", 0.2648, 0.3677, 0.4395], ["B", "2i", 0.3161, 0.3887, 0.913], ["B", "2i", 0.3465, 0.8947, 0.1288], ["B", "2i", 0.3473, 0.2354, 0.7102], ["O", "2i", 0.1419, 0.0069, 0.0994], ["O", "2i", 0.2013, 0.2108, 0.4616], ["O", "2i", 0.1995, 0.8853, 0.6189], ["O", "2i", 0.2176, 0.5439, 0.9721], ["O", "2i", 0.2255, 0.3697, 0.8068], ["O", "2i", 0.2511, 0.0997, 0.7217], ["O", "2i", 0.259, 0.505, 0.3075], ["O", "2i", 0.3388, 0.3742, 0.5602], ["O", "2i", 0.4322, 0.8969, 0.244], ["O", "2i", 0.4756, 0.7599, 0.0467]], "relaxed_in": "r²SCAN", "starting_structure": "a calculated one from the Materials Project"}, "ground_state": {"method": "r²SCAN", "program": "dft", "energy_above_hull_meV_per_atom": 3, "band_gap_eV": 5.08, "magnetic_order": "none"}, "notes_on_the_results": {"notes": ["Spin–orbit coupling doesn't change the gap in r²SCAN on this structure, and so is taken not to change HSE06's."], "on_the_method": {"known_error": "In our tests on 19 crystals other than halides to which it gave over 6 eV, HSE06 missed the measured gap, mostly an edge of absorption, by 0.65 eV on average, and was usually too narrow."}}, "run_times": {"this_property": ["HSE06 single point with band energies (38 atoms, 18 k-points, bands at 6 k-points): 41 s on 16 vCPUs (AMD EPYC).", "r²SCAN+SOC single point with band energies (38 atoms, 24 k-points, with a search for the band edges over many further k-points): 34 s on 16 vCPUs (AMD EPYC).", "Together these used 20 vCPU-minutes.", "Of these, the runs added for a study of the band edges with spin–orbit coupling (methods run: r²SCAN+SOC) used 9.1 vCPU-minutes.", "A calculation may also rest on runs that weren't added for it."]}}